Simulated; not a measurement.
{"fragment": "SiCl2", "formula": "SiCl2", "face": "Ni(111)", "about": "Part of a network of reactions for the thermal atomic layer deposition of Ni on itself. The slab was cut from the crystal at rev-vdW-DF2's lattice (a = 3.497 Å), and is 6.1 Å thick, with its lowest 50% of atoms held. It's a magnet in rev-vdW-DF2, with up to 0.7 μB on an atom, and the learned potentials that proposed its structures take no spin. In rev-vdW-DF2's tests of this slab with Cl, CO and an adatom, a finer k-mesh than the energies' moved an energy of adsorption by up to 0.01 eV (0.8%), a wider cell (where the site was the same) by 0.007 eV (0.4%), and more held layers by 0.01 eV (0.6%), where the percentages are of those energies' mean size. r²SCAN+rVV10 makes the clean slab a stronger magnet than rev-vdW-DF2 does (0.81 μB an atom against 0.65), and can stand apart on it: counted from CH₄ and H₂, it puts a C atom 0.48 eV higher, against at most 0.13 on the pure metals without spin.", "method": "Plane-wave PAW DFT. rev-vdW-DF2 made the structures and vibrations, from starts that learned potentials proposed, and r²SCAN+rVV10, optB88-vdW and RPBE are single points on those structures. optB88-vdW is close kin to rev-vdW-DF2, so their agreement shows little, and RPBE has no dispersion, so it binds large fragments too weakly. A star marks what is adsorbed. Each fragment is alone in its cell on a clean face, where a film that grows is crowded and rough. Energies are electronic, with no zero-point energy unless they say so. The slab is Ni64, with its lowest 32 atoms held, in a cell of 0.85 nm² by 22.5 Å, with a dipole correction. Its k-mesh is 2×2 shifted for structures and 3×3 shifted for energies, which are extrapolated from a Gaussian smearing of 0.2 eV. Each energy had a search for lower electronic states. rev-vdW-DF2's also tested for a magnet, and the other methods have spin only where it found one. Free molecules and solids were relaxed in rev-vdW-DF2 too, in cells and meshes of their own, and each method has one cutoff for them and the slab. Atoms count as bonded within 1.22 times the sum of their covalent radii plus 0.1 Å, and hollows of different stacking aren't told apart. Wavenumbers are with the slab held still, so by the reduced mass the stretch of a bond to one of its atoms is too low, by up to about half where that atom is much the lighter.", "search": "The learned potential PET-MAD relaxed 112 starts, which were made by docking it at random sites. It then tried 64 changes to the lowest. Another learned potential relaxed 144 more starts. DFT relaxed 3 of the proposed structures.", "known_errors": ["Against 9 binding energies of H, O and small molecules on Ru, Rh and Ir, derived from measurements, the mean absolute error was 0.33 eV (29% of the mean size) in rev-vdW-DF2, 0.49 (43%) in r²SCAN+rVV10, 0.33 (29%) in optB88-vdW and 0.29 (25%) in RPBE. In rev-vdW-DF2, all of them were too strong. RPBE's error is mostly that of NH₃ and two alkanes, which it binds too weakly or not at all. In rev-vdW-DF2, 7 differences between them of over 0.2 eV (0.61 on average) were 25% off, and 100% had the right sign. So rev-vdW-DF2 missed our pass mark (0.2 eV and 25%, with differences under 50% off and 85% right in sign). Trends between faces are barely tested. No measured case had a halogen, a precursor or a large ligand, or was on Mo or a compound.", "A random 75 early fragments were searched again, about three times as hard and from another seed. In rev-vdW-DF2 that found a state over 0.1 eV lower (3% of a mean formation energy) in 6 of them, by at most 0.8 eV. The larger ones among them had had about 50 to 65 starts on PET-MAD, where later ones have 112."], "first_starts_that_became_something_else_on_PET-MAD": {"2 Cl* + Si*": 39, "SiCl* + Cl*": 26}, "adsorption_energy_eV": {"reaction": "SiCl2(g) → SiCl2*", "rev-vdW-DF2": -2.85, "r²SCAN+rVV10": -3.3, "optB88-vdW": -2.81, "RPBE": -2.0, "range": "1.30 eV, 47% of their mean size (0.49 eV without RPBE)", "signs": "agree"}, "formation_energy_eV": {"reaction": "2 HCl(g) + SiH4(g) → SiCl2* + 3 H2(g)", "rev-vdW-DF2": -3.05, "r²SCAN+rVV10": -3.21, "optB88-vdW": -3.06, "RPBE": -2.08, "range": "1.13 eV, 40% of their mean size (0.16 eV without RPBE)", "signs": "agree"}, "desorption": {"about": "Whole, by detailed balance with an ideal gas, assuming that every collision sticks with no barrier, on 15 sites a nm². It may react sooner. The adsorbate's atoms vibrate harmonically on a rigid slab, with imaginary modes and those under 50 cm⁻¹ raised to that, which understates the entropy of what is loosely bound.", "°C": [200, 300, 400], "rev-vdW-DF2_zero_point_change_on_adsorbing_eV": 0.04, "free_energy_of_adsorption_at_10_Pa_eV": {"rev-vdW-DF2": [-1.58, -1.33, -1.08], "r²SCAN+rVV10": [-2.03, -1.78, -1.53], "optB88-vdW": [-1.53, -1.29, -1.04], "RPBE": [-0.73, -0.48, -0.23]}, "log10_rate_constant_per_s": {"rev-vdW-DF2": [-12.9, -7.8, -4.3], "r²SCAN+rVV10": [-17.7, -11.8, -7.6], "optB88-vdW": [-12.4, -7.4, -3.9], "RPBE": [-3.8, -0.3, 2.1], "range": [13.9, 11.5, 9.7], "range_without_RPBE": [5.3, 4.4, 3.7]}}, "in_rev-vdW-DF2": {"bonded": "Cl to 1 Ni; Si to 4 Ni", "bonds_to_the_slab_Å": {"Cl1–Ni(s)": [2.48], "Si2–Ni(s)": [2.18, 2.18, 2.71, 2.75]}, "own_bonds_Å": {"Cl1–Si2": 2.17, "Si2–Cl3": 2.06}, "bader_charge_e": 0.21, "bader_charges_e": {"Cl1": -0.65, "Si2": 1.58, "Cl3": -0.71}, "work_function_eV": {"clean": 5.33, "with_it": 5.38}, "d_band_centre_of_the_bonded_atoms_when_clean_eV": -1.46, "moment_of_the_cell_μB": {"clean": 41.45, "with_it": 40.41}, "largest_move_of_a_slab_atom_Å": 0.11, "wavenumbers_cm-1": "36 46 63 66 139 222 237 385 554", "poses_and_their_eV_above_it_on_the_structures_mesh": [["Cl to 1 Ni; Si to 4 Ni", 0.0], ["Si to 4 Ni; Cl to 1 Ni", 0.0]], "structure_Å": "Cl1 0.00 0.00 2.59; Si2 1.75 1.00 1.77; Cl3 2.75 1.57 3.48; Ni(s) -0.12 -0.07 0.11; Ni(s) 2.41 -0.11 0.01; Ni(s) 1.12 2.13 0.01; Ni(s) 3.59 2.07 0.03"}, "run_times": ["a search for a fragment's poses with the learned potential PET-MAD (67 atoms): 466 s on 16 vCPUs (AMD EPYC).", "relaxations with a learned potential, and not DFT (67 atoms): 9 s on one shared H100.", "rev-vdW-DF2 relaxation of a slab, 4 runs (64 to 67 atoms): 78 to 251 s each on 16 vCPUs (AMD EPYC).", "rev-vdW-DF2 single point on a slab, with a search for lower electronic states, 3 runs (64 to 67 atoms): 145 to 292 s each on 16 vCPUs (AMD EPYC, Intel Xeon).", "r²SCAN+rVV10 single point on a slab, with a search for lower electronic states, 2 runs (64 to 67 atoms): 452 to 550 s each on 16 vCPUs (AMD EPYC, Intel Xeon).", "optB88-vdW single point on a slab, with a search for lower electronic states, 2 runs (64 to 67 atoms): 158 to 252 s each on 16 vCPUs (AMD EPYC).", "RPBE single point on a slab, with a search for lower electronic states, 2 runs (64 to 67 atoms): 233 to 316 s each on 16 vCPUs (Intel Xeon).", "rev-vdW-DF2 force constants of an adsorbate by finite differences in the DFT code (67 atoms): 528 s on 16 vCPUs (AMD EPYC)."]}